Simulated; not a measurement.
{"subject": "A step of wet etching: the Si–Si bond of SiH(OH)–Si on an edge of a ten-atom cage cut from silicon and capped with H, as on a (100) face, attacked in water by H₂O₂ with HF, as an oxidant, with 3 further water molecules", "context": "The cluster is a free molecule that stands for one site of silicon, with no lattice to hold it. The etchant is met in mixtures of HF and H₂O₂. Clusters and etchants are crossed systematically, so this needn't be a workable etch, and one step's rate isn't a film's etch rate.", "cluster_smiles": "O[SiH:1]1[SiH]2[SiH2][SiH]3[SiH2][SiH]([SiH2]2)[SiH2][SiH:2]1[SiH2]3", "etchant_smiles": "[OH:3][OH:4].F", "numbered_atoms": "1 is the centre, 2 leaves it, and 3 or an atom like it attacks, and parts from 4. Protons on N, O, S and halogens are free to move, so the names are of the starting forms.", "total_charge": 0, "method": {"search": "A learned potential (OrbMol-v2), with a correction for the solvent that we fitted to DFT, searched at random for the complexes, intermediates and saddles, with protons passing directly or by way of the other molecules. It kept only paths on which the named etchant breaks the named bond, though a water may bind the centre too, and which leave the cluster's other bonds whole. So an attack by another of the molecules, on another bond or on a capping group may be faster. Most of that search ran on a quicker network that we taught to copy the potential, which then refined the lowest. All structures are closed shells, so no path by way of radicals, or of the solid's own electrons and holes, was searched.", "structures_and_vibrations": "B3LYP-D4 in PySCF, in a C-PCM continuum of water with SMD's radii (but at least 2 Å for metals), then converged the lowest candidates, followed each saddle downhill to both its ends by relaxations in short steps, and gave the vibrations, by differences of its forces. Its basis is def2-SVP on H to F, and def2-TZVP on heavier atoms without the main groups' f functions, with diffuse functions on N, chalcogens and halogens. Every structure, vibration and energy here is from DFT or beyond. ", "energies": "Final energies are single points by PySCF, in the def2-TZVPD basis with density fitting, in SMD's continuum of water at 25 °C, with SMD18's radii for Br and I and at least 2 Å for each metal. Elements past Kr have def2's scalar-relativistic core potentials, and there is no other relativity, no spin–orbit coupling and no counterpoise correction. The second continuum is C-PCM, with 1.2 times the van der Waals radii (1.32 Å for H, and at least 2.4 Å for metals) and no surface tensions. The values in a vacuum are on the same structures. There most ions with two or more negative charges don't bind their last electrons, which only the basis holds in. CCSD(T) is a composite estimate of its basis limit in a vacuum, with ωB97M-V's solvation energy added: Hartree–Fock in quadruple zeta, MP2's correlation extrapolated from triple and quadruple zeta (both by PySCF), and Psi4's DLPNO-CCSD(T) less its local MP2 in triple zeta, with its normal cut-offs, but for a tight one on pairs and looser ones on triples. The bases are jun-cc-pV(n+d)Z for H, B to F and Al to Cl, cc-pwCVnZ for the d block, and aug-cc-pwCVnZ less its highest diffuse shell for the heavier p block, with core potentials from Cu on. The d block's outer cores and the heavier p block's d shells are correlated, and other cores are frozen. On 14 small reactions of ours, the local approximation was 0.014 eV (0.6% of their mean size) from canonical CCSD(T) on average, and at most 0.04 eV (3%), and bound every complex a little too weakly.", "charges_and_bond_orders": "Charges, Wiberg's bond orders (both in intrinsic atomic orbitals) and frontier levels are ωB97M-V's in SMD. Atoms are numbered by their lines in that point's own structure, and angles are in degrees.", "free_energies": "A free energy adds to each method's energy the zero-point and thermal terms of a rigid rotor and harmonic oscillator, with Grimme's free-rotor entropy for soft modes, at 1 mol/L. Each state is the lowest arrangement that was found for it, with no symmetry number or entropy of conformers, so values are for one bond. Changes of conformer and of hydrogen bonds, the moves of protons away from an intermediate's centre or within the reactants' and products' complexes, and a metal's uptake of water are all taken to be fast.", "barriers_and_rates": "The barrier is the largest rise in free energy along the path, from the separate reactants, their complex, or any intermediate that is reached before that rise's top. B3LYP-D4, with estimated thermal terms, judges which minima off the path are so reached. But where such a minimum seemed deep enough to raise the barrier, and its way in lay within about 30 kJ/mol of that top, ωB97M-V at 25 °C settles it for all methods. Every method's barrier is along the path that is lowest by ωB97M-V, which needn't be its own lowest. Rates are Eyring's, with no tunnelling or recrossing. The continuum is that of pure water at 25 °C at every temperature, which is a rough stand-in for a hot or concentrated bath, and its own entropy is counted in the energy. Bringing molecules together costs a gas's entropy here, so a barrier from the separate reactants probably grows too fast with temperature, by roughly 15 kJ/mol in 100 K, and these rates give no reliable activation energy."}, "known_errors": "These calculations missed their check against measurements, in every method. On 31 measured rates of molecules in water, ωB97M-V's barriers are 13 kJ/mol (17%) off on average, which is over a hundredfold in rate. It orders 49 of 53 clearly different pairs of molecules' rates rightly, but its differences are about as far off as the measured ones are large. Against 19 etch rates of Si, Ge and their compounds, each taken as one site's barrier, it's 27 kJ/mol (30%) off, and orders only 16 of 21 clear pairs rightly, so it doesn't predict selectivities. Its 22 activation energies are 30 kJ/mol (51%) too low on average. No molecule tested an oxidation, fluoride's attack on Si, or any bond of Si or Ge but Si–O, and nothing tested HfO₂, ZrO₂, a low-k film or any III–V compound but AlN. For Si–Si and Si–H bonds, ωB97M-V's barriers are 4 kJ/mol (5%) off on average against five etch rates of silicon, in baths with no oxidant. In our oxidations by peroxides, ωB97M-V is on average 14 kJ/mol (about 12% of the barrier) above CCSD(T) at 100 highest saddles whose O–O is over 1.7 Å, by up to 49, but on average level with it at 292 shorter ones. So a barrier with a long O–O is probably too high, and its choice between two mechanisms with unlike O–O lengths is unreliable. The products' complex is the lowest oxidised form that was found, which may lie further steps beyond the last saddle. In our own tests, three new searches in place of the one, with an earlier and less thorough way of following them up, moved 102 barriers by 4 kJ/mol (6%) on average, 13 of them by over 10, and by at most 26. Converging and vibrating the structures again in a triple-zeta basis on every atom moved 21 smaller cases' barriers by 1.2 kJ/mol (1.4%) on average, and by at most 4. The forces leave out the grid's response. Adding it, on a finer grid, moved 34 structures' free energies by 0.3 kJ/mol on average (0.4% of a typical barrier), and by at most 3.", "separate_reactants": {"about": "The zero of every level is the cluster alone at 1 mol/L, and the etchant together with its waters at 1 mol/L, each in the continuum. That leaves out the coming together of HF and H₂O₂ from a dilute bath, whose free energy is +10 kJ/mol by ωB97M-V at 1 mol/L, from three waters round each.", "cluster": {"centre": "Si2", "centre's_charge": 0.74, "centre's_neighbours": [{"atoms": "Si2–Si10", "group": "SiH(Si)(Si), which leaves", "length_ang": 2.351, "bond_order": 0.94, "charge": -0.02}, {"atoms": "Si2–O1", "group": "OH", "length_ang": 1.675, "bond_order": 0.75, "charge": -0.9, "hydrogen_bonds_accepted": 0, "angle_from_the_leaving_atom": 111}, {"atoms": "Si2–Si3", "group": "SiH(Si)(Si)", "length_ang": 2.344, "bond_order": 0.97, "charge": 0.01, "angle_from_the_leaving_atom": 110}, {"atoms": "Si2–H13", "group": "H", "length_ang": 1.492, "bond_order": 0.9, "charge": -0.15, "angle_from_the_leaving_atom": 109}], "highest_filled_eV": -9.195, "lowest_empty_eV": 0.374}, "etchant_with_its_waters": {"molecules": "H₂O₂ + HF + 3 H₂O", "highest_filled_eV": -10.851}}, "mechanism": "oxidation in several steps", "lowest_path_found": [{"point": "the reactants' complex", "molecules": "Si₁₀H₁₆O + H₂O₂ + HF + 3 H₂O", "free_energy_at_25_C_kJ_per_mol": {"ωB97M-V": 15.1, "PBE0-D3(BJ)": 7.7, "r²SCAN-D4": 9.6, "LC-ωPBE-D3(BJ)": 13.1, "ωB97M-V in C-PCM": 20.8}, "energy_without_thermal_terms_by_ωB97M-V_kJ_per_mol": -43.0, "centre": "Si2", "centre's_charge": 0.73, "centre's_neighbours": [{"atoms": "Si2–Si10", "group": "SiH(Si)(Si), which leaves", "length_ang": 2.352, "bond_order": 0.94, "charge": -0.03}, {"atoms": "Si2–O1", "group": "OH", "length_ang": 1.669, "bond_order": 0.75, "charge": -0.88, "hydrogen_bonds_accepted": 1, "angle_from_the_leaving_atom": 111}, {"atoms": "Si2–Si3", "group": "SiH(Si)(Si)", "length_ang": 2.352, "bond_order": 0.95, "charge": -0.01, "angle_from_the_leaving_atom": 109}, {"atoms": "Si2–H19", "group": "H", "length_ang": 1.487, "bond_order": 0.93, "charge": -0.13, "angle_from_the_leaving_atom": 109}]}, {"point": "saddle 1", "what": "Between the two ends of its descents, Si2–O13 forms, H18 moves from O16 to O1, H37 moves from O17 to O15, H40 moves from O15 to O16, H41 moves from F14 to O17 and H42 moves from O13 to F14.", "unstable_mode_per_cm": "365i", "that_mode_mostly_changes": ["O1–H18", "O16–H18"], "free_energy_at_25_C_kJ_per_mol": {"ωB97M-V": 58.6, "PBE0-D3(BJ)": 58.8, "r²SCAN-D4": 52.6, "LC-ωPBE-D3(BJ)": 53.3, "ωB97M-V in C-PCM": 67.1}, "energy_without_thermal_terms_by_ωB97M-V_kJ_per_mol": 7.2, "centre": "Si2", "centre's_charge": 0.68, "centre's_neighbours": [{"atoms": "Si2–Si10", "group": "SiH(Si)(Si), which leaves", "length_ang": 2.352, "bond_order": 0.96, "charge": 0.03}, {"atoms": "Si2–O1", "group": "OH", "length_ang": 1.829, "bond_order": 0.49, "charge": -0.8, "hydrogen_bonds_accepted": 1, "angle_from_the_leaving_atom": 97}, {"atoms": "Si2–Si3", "group": "SiH(Si)(Si)", "length_ang": 2.36, "bond_order": 0.94, "charge": 0.01, "angle_from_the_leaving_atom": 112}, {"atoms": "Si2–O13", "group": "OH(O)", "length_ang": 2.117, "bond_order": 0.29, "charge": -0.43, "hydrogen_bonds_accepted": 0, "angle_from_the_leaving_atom": 88}, {"atoms": "Si2–H19", "group": "H", "length_ang": 1.479, "bond_order": 0.91, "charge": -0.14, "angle_from_the_leaving_atom": 121}], "other_changing_bonds": [{"atoms": "O1–H18", "length_ang": 1.277, "bond_order": 0.36}, {"atoms": "O13–H42", "length_ang": 1.15, "bond_order": 0.48}, {"atoms": "F14–H41", "length_ang": 1.643, "bond_order": 0.11}, {"atoms": "F14–H42", "length_ang": 1.2, "bond_order": 0.36}, {"atoms": "O15–H40", "length_ang": 1.521, "bond_order": 0.2}, {"atoms": "O16–H18", "length_ang": 1.147, "bond_order": 0.48}, {"atoms": "O16–H40", "length_ang": 1.034, "bond_order": 0.64}]}, {"point": "intermediate 1", "what": "an adduct", "molecules": "Si₁₀H₁₈O₃ + HF + 3 H₂O", "free_energy_at_25_C_kJ_per_mol": {"ωB97M-V": 36.1, "PBE0-D3(BJ)": 46.9, "r²SCAN-D4": 43.2, "LC-ωPBE-D3(BJ)": 38.1, "ωB97M-V in C-PCM": 36.0}, "energy_without_thermal_terms_by_ωB97M-V_kJ_per_mol": -18.5, "centre": "Si2", "centre's_charge": 0.66, "centre's_neighbours": [{"atoms": "Si2–Si10", "group": "SiH(Si)(Si), which leaves", "length_ang": 2.364, "bond_order": 0.94, "charge": 0.01}, {"atoms": "Si2–O1", "group": "OH₂", "length_ang": 2.066, "bond_order": 0.32, "charge": -0.73, "hydrogen_bonds_accepted": 0, "angle_from_the_leaving_atom": 88}, {"atoms": "Si2–Si3", "group": "SiH(Si)(Si)", "length_ang": 2.349, "bond_order": 0.96, "charge": 0.03, "angle_from_the_leaving_atom": 112}, {"atoms": "Si2–O13", "group": "O(O)", "length_ang": 1.858, "bond_order": 0.46, "charge": -0.49, "hydrogen_bonds_accepted": 1, "angle_from_the_leaving_atom": 88}, {"atoms": "Si2–H19", "group": "H", "length_ang": 1.479, "bond_order": 0.92, "charge": -0.14, "angle_from_the_leaving_atom": 126}]}, {"point": "saddle 2", "what": "Between the two ends of its descents, Si10–O13 forms, Si2–Si10 breaks, O12–O13 breaks, H36 moves from F14 to O12, H40 moves from O17 to F14 and H41 moves from O1 to O17.", "unstable_mode_per_cm": "350i", "that_mode_mostly_changes": ["O12–O13", "Si10–O13", "O12–H36"], "free_energy_at_25_C_kJ_per_mol": {"ωB97M-V": 73.8, "PBE0-D3(BJ)": 67.2, "r²SCAN-D4": 42.1, "LC-ωPBE-D3(BJ)": 92.1, "ωB97M-V in C-PCM": 75.2}, "energy_without_thermal_terms_by_ωB97M-V_kJ_per_mol": 27.0, "centre": "Si2", "centre's_charge": 0.88, "centre's_neighbours": [{"atoms": "Si2–Si10", "group": "SiH(Si)(Si), which leaves", "length_ang": 2.483, "bond_order": 0.68, "charge": -0.01}, {"atoms": "Si2–O1", "group": "OH₂", "length_ang": 1.891, "bond_order": 0.41, "charge": -0.71, "hydrogen_bonds_accepted": 0, "angle_from_the_leaving_atom": 163}, {"atoms": "Si2–Si3", "group": "SiH(Si)(Si)", "length_ang": 2.353, "bond_order": 0.92, "charge": -0.03, "angle_from_the_leaving_atom": 102}, {"atoms": "Si2–O13", "group": "O(O)", "length_ang": 1.715, "bond_order": 0.66, "charge": -0.56, "hydrogen_bonds_accepted": 0, "angle_from_the_leaving_atom": 72}, {"atoms": "Si2–H19", "group": "H", "length_ang": 1.491, "bond_order": 0.86, "charge": -0.18, "angle_from_the_leaving_atom": 93}], "other_changing_bonds": [{"atoms": "Si10–O13", "length_ang": 2.553, "bond_order": 0.12}, {"atoms": "O12–O13", "length_ang": 1.581, "bond_order": 0.83}, {"atoms": "O12–H36", "length_ang": 1.36, "bond_order": 0.29}, {"atoms": "F14–H36", "length_ang": 1.036, "bond_order": 0.53}]}, {"point": "the products' complex", "molecules": "Si₁₀H₁₆O₂ + HF + 4 H₂O", "free_energy_at_25_C_kJ_per_mol": {"ωB97M-V": -485.8, "PBE0-D3(BJ)": -467.4, "r²SCAN-D4": -480.4, "LC-ωPBE-D3(BJ)": -477.4, "ωB97M-V in C-PCM": -487.8}, "energy_without_thermal_terms_by_ωB97M-V_kJ_per_mol": -544.9, "centre": "Si2", "centre's_charge": 1.26, "centre's_neighbours": [{"atoms": "Si2–Si10", "group": "SiH(O)(Si)(Si), which leaves", "length_ang": 3.227, "bond_order": 0, "charge": 0.7}, {"atoms": "Si2–O1", "group": "OH", "length_ang": 1.649, "bond_order": 0.76, "charge": -0.89, "hydrogen_bonds_accepted": 1}, {"atoms": "Si2–Si3", "group": "SiH(Si)(Si)", "length_ang": 2.346, "bond_order": 0.91, "charge": -0.06}, {"atoms": "Si2–O13", "group": "O(Si)", "length_ang": 1.637, "bond_order": 0.73, "charge": -1.0, "hydrogen_bonds_accepted": 0}, {"atoms": "Si2–H19", "group": "H", "length_ang": 1.482, "bond_order": 0.88, "charge": -0.17}]}], "barrier": {"at_25_C_kJ_per_mol": {"ωB97M-V": 73.8, "PBE0-D3(BJ)": 67.2, "r²SCAN-D4": 52.6, "LC-ωPBE-D3(BJ)": 92.1, "ωB97M-V in C-PCM": 75.2}, "range_over_the_methods_kJ_per_mol": 39.5, "that_range_as_percent_of_ωB97M-V's_barrier": 54, "by_ωB97M-V_it_runs": "from the separate reactants to saddle 2", "its_parts_by_ωB97M-V_kJ_per_mol": {"energy_in_a_vacuum": 13.7, "the_continuum": 13.2, "zero_point_energy": -4.2, "thermal_enthalpy": 4.4, "minus_T_times_entropy": 46.6}, "the_same_rise_by_the_structures'_B3LYP-D4_kJ_per_mol": 71.1}, "rates": [{"celsius": 25, "barrier_by_ωB97M-V_kJ_per_mol": 73.8, "log10_of_the_rate_per_second_with_1_mol_per_L_of_etchant_with_its_parts_together": {"ωB97M-V": -0.1, "PBE0-D3(BJ)": 1.0, "r²SCAN-D4": 3.6, "LC-ωPBE-D3(BJ)": -3.3, "ωB97M-V in C-PCM": -0.4}}, {"celsius": 80, "barrier_by_ωB97M-V_kJ_per_mol": 83.4, "log10_of_the_rate_per_second_with_1_mol_per_L_of_etchant_with_its_parts_together": {"ωB97M-V": 0.5, "PBE0-D3(BJ)": 1.5, "r²SCAN-D4": 3.4, "LC-ωPBE-D3(BJ)": -2.2, "ωB97M-V in C-PCM": 0.3}}], "net_reaction": {"about": "That bond's reaction with the neutral reagent, between separate molecules in the continuum with no explicit water, each at 1 mol/L but for water, which is pure. The path's own products may differ from these, as by taking up water. Against eight measured equilibria, ωB97M-V's net reactions are 28 kJ/mol (109%) too favourable for the four in which HF replaces a borate's OH, and 6 (47%) off on average for the rest.", "smiles": "OO + O[SiH]1[SiH]2[SiH2][SiH]3[SiH2][SiH]([SiH2]2)[SiH2][SiH]1[SiH2]3 >> O + O[SiH]1O[SiH]2[SiH2][SiH]3[SiH2][SiH]([SiH2]2)[SiH2][SiH]1[SiH2]3", "free_energy_at_25_C_kJ_per_mol": {"ωB97M-V": -499.3, "PBE0-D3(BJ)": -472.2, "r²SCAN-D4": -487.7, "LC-ωPBE-D3(BJ)": -487.4, "CCSD(T)": -504.1, "ωB97M-V in C-PCM": -501.4}, "energy_without_thermal_terms_by_ωB97M-V_kJ_per_mol": -515.8}, "other_saddles_or_held_points": {"about": "These are the structures' own B3LYP-D4 energies, with no thermal terms, above the reactants' complex. None is on the paths above.", "list": [{"between": ["the reactants' complex", "an adduct"], "is_a_saddle": true, "energy_kJ_per_mol": 72.4, "changing_bonds_ang": ["Si–O 2.09", "O–H 1.29", "O–H 1.14"]}, {"between": ["the products' complex", "an adduct"], "is_a_saddle": true, "energy_kJ_per_mol": 79.1, "changing_bonds_ang": ["Si–Si 2.44", "Si–O 1.78", "Si–O 2.61", "O–O 1.60", "O–H 1.35", "F–H 1.04"]}, {"between": ["the reactants' complex", "the products' complex"], "is_a_saddle": true, "energy_kJ_per_mol": 93.4, "changing_bonds_ang": ["Si–Si 2.47", "Si–O 1.80", "Si–O 2.62", "O–O 1.56", "O–H 1.45", "F–H 1.00", "F–H 2.08"]}]}, "starts_in_the_search": 8232, "series": ["A bond on an edge of a ten-atom cage cut from silicon and capped with H, as on a (100) face, in which what changes is the centre's groups", "SiH(OH)–Si on an edge of a ten-atom cage cut from silicon and capped with H, as on a (100) face with each etchant"], "structures_ang": {"the separate cluster": ["O -1.976 -3.058 0.695", "Si -0.884 -2.355 -0.363", "Si 1.015 -1.841 0.912", "Si 2.613 -0.806 -0.463", "Si 1.733 1.164 -1.385", "Si 1.101 2.618 0.346", "Si -0.516 1.591 1.704", "Si 0.389 -0.368 2.629", "Si -2.395 1.059 0.401", "Si -1.772 -0.402 -1.326", "Si -0.151 0.630 -2.676", "H -2.850 -3.300 0.350", "H -0.534 -3.320 -1.445", "H 1.585 -3.091 1.494", "H 3.022 -1.736 -1.552", "H 3.824 -0.490 0.345", "H 2.763 1.818 -2.243", "H 0.550 3.876 -0.231", "H 2.293 2.974 1.164", "H -0.912 2.523 2.800", "H 1.577 -0.027 3.460", "H -0.615 -1.022 3.514", "H -2.979 2.306 -0.166", "H -3.434 0.418 1.254", "H -2.968 -0.747 -2.151", "H -0.719 1.867 -3.280", "H 0.240 -0.282 -3.787"], "the reactants' complex": ["O -0.703 -2.272 0.251", "Si 0.210 -1.365 1.314", "Si 2.505 -1.456 0.803", "Si 3.704 -0.268 2.438", "Si 3.017 1.976 2.475", "Si 3.381 2.942 0.367", "Si 2.171 1.767 -1.266", "Si 2.911 -0.460 -1.284", "Si -0.116 1.869 -0.743", "Si -0.489 0.881 1.352", "Si 0.727 2.065 2.975", "O -2.952 -0.311 -2.766", "O -4.017 -1.082 -3.353", "F -3.844 -3.333 -1.890", "O -4.086 0.253 -0.359", "O -0.711 -1.861 -2.351", "O -3.396 -2.344 0.227", "H -0.632 -2.091 -0.734", "H -0.029 -1.978 2.647", "H 2.963 -2.876 0.781", "H 3.484 -0.884 3.776", "H 5.161 -0.344 2.135", "H 3.790 2.719 3.513", "H 2.952 4.368 0.388", "H 4.834 2.907 0.040", "H 2.411 2.383 -2.604", "H 4.370 -0.497 -1.583", "H 2.215 -1.219 -2.362", "H -0.547 3.295 -0.709", "H -0.913 1.179 -1.791", "H -1.945 0.947 1.680", "H 0.270 3.483 3.004", "H 0.479 1.478 4.322", "H -3.339 -0.013 -1.900", "H -3.944 -1.953 -2.888", "H -3.642 -2.913 -0.936", "H -3.702 0.946 0.203", "H -5.036 0.448 -0.396", "H 0.052 -1.376 -2.699", "H -1.492 -1.283 -2.525", "H -3.665 -1.398 0.122", "H -2.407 -2.327 0.328"], "saddle 1": ["O -1.481 1.639 0.808", "Si -0.841 0.777 -0.672", "Si 1.281 0.366 0.277", "Si 2.286 -1.562 -0.608", "Si 0.843 -3.400 -0.389", "Si 0.448 -3.761 1.897", "Si -0.550 -1.854 2.837", "Si 0.937 -0.056 2.562", "Si -2.605 -1.509 1.754", "Si -2.242 -1.107 -0.532", "Si -1.214 -3.006 -1.447", "O -0.969 -0.010 -3.490", "O 0.006 -0.054 -2.425", "F 1.694 1.382 -3.205", "O 1.494 4.357 0.121", "O -0.387 3.617 1.683", "O 0.976 3.808 -2.462", "H -0.901 2.679 1.268", "H -1.159 1.888 -1.596", "H 2.206 1.523 0.122", "H 2.698 -1.384 -2.025", "H 3.521 -1.850 0.178", "H 1.483 -4.613 -0.978", "H -0.444 -4.942 2.077", "H 1.734 -4.057 2.590", "H -0.781 -2.089 4.294", "H 0.431 1.155 3.266", "H 2.232 -0.429 3.201", "H -3.437 -2.732 1.940", "H -3.339 -0.375 2.381", "H -3.556 -0.868 -1.198", "H -1.018 -2.863 -2.917", "H -2.091 -4.194 -1.240", "H -0.939 -0.924 -3.827", "H 0.014 3.811 -2.579", "H -2.431 1.840 0.794", "H 1.305 4.125 -0.831", "H 2.297 3.861 0.346", "H 0.018 3.384 2.536", "H 0.380 3.903 1.051", "H 1.258 2.897 -2.743", "H 0.844 0.628 -2.819"], "intermediate 1": ["O 0.325 -0.068 2.125", "Si -1.025 -0.408 0.598", "Si 0.260 -2.216 -0.177", "Si 2.530 -1.839 0.277", "Si 3.201 0.213 -0.645", "Si 2.933 0.061 -2.974", "Si 0.672 -0.305 -3.493", "Si -0.009 -2.324 -2.507", "Si -0.572 1.515 -2.685", "Si -0.354 1.650 -0.351", "Si 1.914 2.025 0.112", "O -3.130 -1.729 -0.515", "O -2.361 -0.507 -0.689", "F -3.982 1.252 -0.267", "O -3.332 2.363 2.261", "O 0.526 -2.219 3.700", "O -0.797 2.030 3.307", "H 0.401 -0.831 2.763", "H -2.006 -0.588 1.691", "H -0.166 -3.506 0.441", "H 3.347 -2.915 -0.354", "H 2.804 -1.880 1.740", "H 4.640 0.456 -0.333", "H 3.763 -1.057 -3.506", "H 3.400 1.318 -3.624", "H 0.517 -0.401 -4.975", "H -1.431 -2.605 -2.858", "H 0.811 -3.435 -3.067", "H -0.028 2.758 -3.307", "H -1.996 1.399 -3.098", "H -1.167 2.792 0.155", "H 2.363 3.238 -0.631", "H 2.148 2.284 1.558", "H -3.091 -2.113 -1.411", "H -3.553 1.973 1.392", "H -3.326 0.512 -0.485", "H -1.698 2.153 2.916", "H -4.000 2.008 2.867", "H 0.380 -2.059 4.645", "H 1.432 -2.562 3.643", "H -0.019 0.713 2.649", "H -0.322 2.852 3.112"], "saddle 2": ["O -1.172 -0.341 2.655", "Si -1.127 0.167 0.834", "Si -0.302 -1.927 0.147", "Si -1.569 -2.913 -1.564", "Si -1.503 -1.609 -3.508", "Si 0.730 -1.467 -4.216", "Si 2.029 -0.412 -2.568", "Si 1.916 -1.656 -0.581", "Si 1.132 1.726 -2.222", "Si -0.992 1.482 -1.268", "Si -2.338 0.505 -2.935", "O 0.734 1.555 2.480", "O -0.008 1.441 1.088", "F -0.393 3.353 3.585", "O 3.171 1.942 1.454", "O 1.043 -1.329 3.672", "O -2.247 1.437 4.234", "H -0.327 -0.680 3.086", "H -2.607 0.330 0.925", "H -0.284 -2.889 1.290", "H -1.021 -4.273 -1.835", "H -2.979 -3.084 -1.111", "H -2.332 -2.245 -4.574", "H 0.814 -0.690 -5.485", "H 1.252 -2.835 -4.495", "H 3.447 -0.337 -3.029", "H 2.527 -2.998 -0.805", "H 2.716 -0.982 0.481", "H 2.036 2.511 -1.333", "H 1.094 2.439 -3.533", "H -1.561 2.852 -1.059", "H -3.740 0.335 -2.453", "H -2.402 1.368 -4.151", "H 1.653 1.749 2.130", "H 1.491 -0.726 4.286", "H 0.137 2.615 3.087", "H 3.465 1.058 1.179", "H 3.079 2.433 0.621", "H 0.898 -2.143 4.180", "H -1.712 2.244 4.073", "H -1.601 0.328 3.285", "H -3.148 1.665 3.954"], "the products' complex": ["O -1.085 0.250 2.167", "Si 0.525 0.041 1.874", "Si 0.978 -2.184 1.284", "Si -0.351 -2.831 -0.541", "Si 0.341 -1.826 -2.545", "Si 2.592 -2.369 -2.931", "Si 3.923 -1.503 -1.201", "Si 3.262 -2.485 0.827", "Si 3.723 0.837 -1.170", "Si 1.487 1.486 -0.846", "Si 0.134 0.511 -2.506", "O -2.478 2.959 -0.460", "O 1.014 1.041 0.674", "F -2.304 4.059 2.034", "O -2.879 0.375 0.226", "O -4.749 0.822 2.218", "O -2.656 2.110 3.356", "H -1.728 0.183 1.404", "H 1.201 0.449 3.128", "H 0.616 -3.038 2.454", "H -0.262 -4.309 -0.707", "H -1.775 -2.493 -0.264", "H -0.498 -2.363 -3.657", "H 3.030 -1.806 -4.238", "H 2.751 -3.849 -2.993", "H 5.351 -1.862 -1.448", "H 3.553 -3.944 0.752", "H 4.066 -1.923 1.949", "H 4.583 1.412 -0.098", "H 4.190 1.374 -2.479", "H 1.367 2.968 -0.923", "H 0.616 1.041 -3.813", "H -1.292 0.907 -2.347", "H -1.670 3.154 -0.958", "H -1.970 1.462 3.056", "H -2.460 3.203 2.636", "H -2.709 1.287 -0.132", "H -2.853 -0.231 -0.530", "H -5.482 1.371 1.899", "H -4.227 0.594 1.414", "H -2.367 3.417 0.403", "H -3.505 1.705 3.031"]}, "run_times": ["search by a learned potential (OrbMol-v2) plus a model of solvation (42 atoms): 909 s on 32 vCPUs (AMD EPYC).", "convergence of saddles, with the descents to their ends, by B3LYP-D4 in C-PCM water, in PySCF, 5 runs (42 atoms): 1,963 to 4,521 s each on 32 vCPUs (AMD EPYC, Intel Xeon).", "relaxation of the lowest candidates by B3LYP-D4 in C-PCM water, in PySCF, 3 runs (42 atoms): 1,481 to 1,892 s each on 32 vCPUs (AMD EPYC).", "vibrations by B3LYP-D4 in C-PCM water, in PySCF, 17 runs (27 to 42 atoms): 805 to 1,834 s each on 32 vCPUs (AMD EPYC, Intel Xeon).", "def2-TZVPD single points in PySCF, in four functionals in SMD water, and in ωB97M-V also in C-PCM and a vacuum, 8 runs (42 atoms): 1,058 to 1,697 s each on 16 vCPUs (AMD EPYC).", "search by a learned potential (OrbMol-v2) plus a model of solvation, 3 runs (15 to 28 atoms): 56 to 381 s each on 16 vCPUs (AMD EPYC).", "relaxation of the lowest candidates by B3LYP-D4 in C-PCM water, in PySCF, 2 runs (27 to 28 atoms): 231 to 322 s each on 16 vCPUs (AMD EPYC).", "relaxation of the lowest candidates by B3LYP-D4 in C-PCM water, in PySCF, 3 runs (3 to 15 atoms): 17 to 128 s each on 4 vCPUs (AMD EPYC).", "vibrations by B3LYP-D4 in C-PCM water, in PySCF, 3 runs (3 to 15 atoms): 7 to 336 s each on 4 vCPUs (AMD EPYC).", "search by a learned potential (OrbMol-v2) plus a model of solvation, 2 runs (3 to 4 atoms): 10 to 60 s each on 4 vCPUs (AMD EPYC).", "def2-TZVPD single points in PySCF, in four functionals in SMD water, and in ωB97M-V also in C-PCM and a vacuum, 2 runs (27 to 28 atoms): 626 to 688 s each on 8 vCPUs (AMD EPYC).", "def2-TZVPD single points in PySCF, in four functionals in SMD water, and in ωB97M-V also in C-PCM and a vacuum, 3 runs (3 to 15 atoms): 18 to 166 s each on 4 vCPUs (AMD EPYC)."]}